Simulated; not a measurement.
{"formula": "La3Pd2Au9", "space_group": "Immm", "property": "band gap", "method": {"name": "HSE06, without phonons or spin–orbit coupling", "program": "dft", "known_error": "In our tests HSE06 closed several narrow gaps, of up to 0.3 eV, and an optical one of 0.75 eV. A zero can also be false where the real crystal has a lower symmetry."}, "values": {"band_gap_eV": 0.0, "band_gap_with_spin_orbit_eV": null}, "structure": {"cell": {"a": 4.607, "b": 9.97, "c": 13.026}, "sites": [["La", "2a", 0, 0, 0], ["La", "4i", 0, 0, 0.3043], ["Pd", "4h", 0, 0.1669, 0.5], ["Au", "2d", 0.5, 0, 0.5], ["Au", "8l", 0, 0.2766, 0.1234], ["Au", "8l", 0, 0.3636, 0.3389]], "relaxed_in": "r²SCAN", "starting_structure": "a calculated one from the Alexandria database"}, "ground_state": {"method": "r²SCAN", "program": "dft", "energy_above_hull_meV_per_atom": 43, "band_gap_eV": 0.0, "band_gap_with_spin_orbit_eV": 0.0, "magnetic_order": "none"}, "notes_on_the_results": {"notes": ["HSE06 with spin–orbit coupling wasn't run, since so plain a metal would have no gap with it either."]}, "run_times": {"this_property": ["HSE06 single point with band energies (14 atoms, 60 k-points, bands at 10 k-points): 95 s on 16 vCPUs (Intel Xeon)."]}}